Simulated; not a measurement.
{"formula": "K3FeAs2O6", "space_group": "P-3m1", "property": "refractive index and optical absorption", "method": {"name": "r²SCAN+U by independent particles, moved to HSE06's gap, without excitons, local fields, phonons or spin–orbit coupling", "program": "dft", "known_error": "We have no test on magnets, and in our tests on 54 other crystals with direct gaps over 1.2 eV, it missed the refractive index measured below the gap by 3% on average."}, "notes": ["In a magnet one shift for all transitions is crude, and those within an ion's own shell, which colour many such crystals, are missing.", "The onsets share the error of HSE06's gap. In our tests on 44 magnetic insulators of 3d metals, HSE06 missed the measured gap, mostly an edge of absorption, by 0.7 eV on average, and was usually too wide.", "The remaining notes are on the crystal's structure and ground state.", "In our tests on oxides, the gap in r²SCAN with a U missed measured ones by 0.5 eV on average, and was about as often too wide as too narrow.", "r²SCAN+U can choose the wrong magnetic order, or give one to a crystal that really has none."], "caution": "Some of these results are doubtful; see the notes after them.", "structure": {"cell": {"a": 5.609, "c": 6.875}, "sites": [["K", "1a", 0, 0, 0], ["K", "2d", "1/3", "2/3", 0.3324], ["Fe", "1b", 0, 0, 0.5], ["As", "2d", "1/3", "2/3", 0.7884], ["O", "6i", 0.1702, 0.8298, 0.6772]], "relaxed_in": "r²SCAN+U (U = 2.5 eV on Fe)", "starting_structure": "a calculated one from the Alexandria database"}, "values": {"refractive_index_at_long_wavelengths": 1.95, "electronic_permittivity": 3.82, "refractive_index_at_589_nm": 2.07, "refractive_index_at_589_nm_by_polarisation": {"across c": 2.12, "along c": 1.96}, "birefringence_at_long_wavelengths": 0.128, "birefringence_at_589_nm": 0.165, "abbe_number": null, "onset_of_direct_absorption_at_1_per_μm_eV": 2.82, "onset_above_band_gap_eV": 0.23, "onset_of_direct_absorption_at_10_per_μm_eV": 3.27, "direct_absorption_at_589_nm_per_μm": 0, "efficiency_of_an_ideal_solar_cell_0.5_μm_thick_by_direct_absorption_percent": 6.7}, "ground_state": {"method": "r²SCAN+U", "program": "dft", "energy_above_hull_meV_per_atom": 32, "magnetic_order": "antiferromagnetic"}, "notes_on_the_results": {"notes": ["Every transition is moved up by 0.78 eV, which makes the least direct gap 2.60 eV, as in HSE06. That is also its band gap, to within 0.02 eV.", "The transition across r²SCAN+U's least direct gap is forbidden or nearly so: its Kane energy 2|p|²/m is under 0.01 eV. The first transition at that point whose mean Kane energy is 1 eV or more lies 2.60 eV higher.", "Some polarisation reaches 1 per μm at 2.79 eV, and at 2.90 eV all of them do, a spread of 0.11 eV. By axis, it is first reached at 2.83 eV across c and 2.80 eV along c.", "Up to 10 eV, the mean ε₂, smoothed by 0.1 eV, has peaks of 2.9 at 3.4 eV, 4.6 at 4.2 eV, 2.7 at 6.2 eV and 3.7 at 8.5 eV.", "The mean index rises by 0.1226 from 656 to 486 nm, for an Abbe number of 8.7, which doesn't count, since the crystal absorbs at or near those wavelengths.", "Sunlight (AM1.5G) offers 5.2 mA/cm² above the band gap of 2.59 eV, of which a film 500 nm thick on a mirror, with no reflection at its front, absorbs 3.2. With only the radiative loss of a perfect absorber with that gap, a film's efficiency would be 6.7%.", "The order of its spins splits polarisations that the given structure makes alike, so the spread of the onsets is unsure, and the birefringence may owe something to that order."]}, "run_times": {"this_property": ["HSE06 single point with band energies (24 atoms, 18 k-points, bands at 7 k-points, spin-polarised): 53 s on 16 vCPUs (AMD EPYC).", "r²SCAN+U single point with independent-particle optics (24 atoms, 144 k-points, 197 bands, k·p interpolation between the k-points, spin-polarised): 2.8 min on 16 vCPUs (Intel Xeon).", "r²SCAN+U single point with independent-particle optics (24 atoms, 144 k-points, 1 k-point for the optics, 46 empty bands, spin-polarised): 1.8 min on 16 vCPUs (Intel Xeon).", "Together these used 87 vCPU-minutes."]}}